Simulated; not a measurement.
{"formula": "Y6Bi2Sb3Te", "space_group": "C2/m", "property": "Bader charges", "method": {"name": "r²SCAN+rVV10, with Bader's analysis of the density", "program": "our DFT code", "known_error": "In our tests on over 100 crystals, our DFT code's and VASP's mean charges of an element differed by 0.01 e in the median, and by about 0.3 e at most, in perchlorates, where our DFT code's match a calculation with all the electrons."}, "notes": ["A Bader charge is not an oxidation state: in a salt it's usually smaller, and in an alloy it also counts how the atoms share the space.", "Our own script averages the atoms' charges, and gives any maximum of the density on a bond between two like atoms of a non-metal or metalloid to those atoms.", "Electrons between the atoms, as in an electride, count as an atom's unless the density has a maximum there.", "The values leave out spin–orbit coupling."], "structure": {"cell": {"a": 19.154, "b": 4.395, "c": 8.788, "beta": 103.29}, "sites": [["Y", "4i", 0.1656, 0, 0.0862], ["Y", "4i", 0.1693, 0, 0.5811], ["Y", "4i", 0.4989, 0, 0.7571], ["Bi", "4i", 0.3339, 0, 0.168], ["Sb", "2a", 0, 0, 0], ["Sb", "4i", 0.3344, 0, 0.6662], ["Te", "2c", 0, 0, 0.5]], "relaxed_in": "r²SCAN+rVV10", "starting_structure": "a calculated one from the Alexandria database"}, "values": {"mean_charges_e": {"Y": 1.72, "Bi": -1.71, "Sb": -1.82, "Te": -1.46}, "mean_basin_volumes_Å3": {"Y": 17.1, "Bi": 44.0, "Sb": 42.5, "Te": 42.0}}, "ground_state": {"method": "r²SCAN+rVV10", "program": "our DFT code", "energy_above_hull_meV_per_atom": 3, "magnetic_order": "none"}, "run_times": {"this_property": ["Our DFT code, r²SCAN+rVV10 single point with Bader charges (12 atoms, 288 k-points): 24 s on 16 vCPUs (AMD EPYC)."]}}